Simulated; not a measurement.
{"formula": "La2MgPt3P4", "space_group": "P-4m2", "property": "plasma frequency and Fermi velocity", "method": {"name": "r²SCAN", "program": "The DFT code and BoltzTraP2 26.3.1", "known_error": "In our tests on 28 metals, its plasma frequencies missed the measured ones by 13% in the median and were mostly too high, most of all in the magnets Fe and FeSn, at 1.7 and 2.6 times the measured."}, "notes": ["BoltzTraP2 interpolated the bands from 720 irreducible k-points. The sums over the Fermi surface are at 300 K, without spin–orbit coupling. The plasma frequency is Drude's, unscreened. All electrons are taken to have one mean free path λ, which isn't calculated. Correlations that make electrons heavier are left out."], "values": {"plasma_frequency_eV": 2.47, "rms_fermi_velocity_1e5_m_per_s": 3.67, "resistivity_times_mean_free_path_1e-16_ohm_m2": 32.6, "lowest_plasma_frequency_eV": 1.91, "highest_plasma_frequency_eV": 2.71, "resistivity_times_mean_free_path_along_best_axis_1e-16_ohm_m2": 28.7, "resistivity_times_mean_free_path_along_worst_axis_1e-16_ohm_m2": 44.8}, "structure": {"cell": {"a": 4.338, "c": 9.848}, "sites": [["La", "2g", 0, 0.5, 0.2629], ["Mg", "1a", 0, 0, 0], ["Pt", "1b", 0.5, 0.5, 0], ["Pt", "2g", 0, 0.5, 0.6064], ["P", "1c", 0.5, 0.5, 0.5], ["P", "1d", 0, 0, 0.5], ["P", "2g", 0, 0.5, 0.859]], "relaxed_in": "r²SCAN", "starting_structure": "a calculated one from the Alexandria database"}, "ground_state": {"method": "r²SCAN", "program": "dft", "energy_above_hull_meV_per_atom": 123, "magnetic_order": "none"}, "notes_on_the_results": {"notes": ["The plasma frequency is 2.71 eV in the ab plane and 1.91 along c, with a root mean square of 2.47. On their own k-mesh, these sums have 0.32 states per eV and atom at the Fermi level.", "The resistivity times λ is 28.7 × 10⁻¹⁶ Ω m² in the ab plane and 44.8 along c, with a harmonic mean of 32.6."]}, "run_times": {"this_property": ["r²SCAN single point with band energies (10 atoms, 256 k-points, bands at 50 k-points): 34 s on 4 vCPUs (Intel Xeon).", "r²SCAN single point with band energies, 6 runs (10 atoms, 256 k-points): from 11 s (bands at 126 k-points) to 28 s (bands at 320 k-points) on 16 vCPUs, summing to 2.0 min.", "BoltzTraP2, band interpolation and Boltzmann transport, 4 runs (10 atoms, 6 bands): from 3 s (50 irreducible k-points) to 5 s (720 irreducible k-points) on 4 vCPUs (Intel Xeon), summing to 15 s.", "Together these used 35 vCPU-minutes."]}}